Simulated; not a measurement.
{"film": "amorphous In₂O₃", "defect": "none", "method": "Plane-wave PAW DFT in VASP 6.6.1, with the potentials In_d, Ga_d_GW, Zn, O and H, at 450 eV, in a periodic amorphous cell of about 72 metal atoms, made self-consistent at the one k-point (¼, ¼, ¼). Each run begins with a rough one in PBEsol, which in a charged cell gives a BRMIX warning, as it starts from neutral atoms. Every run is a single point at a structure that r²SCAN relaxed in our DFT code, in a cell that a learned potential had quenched. r²SCAN and LAK are meta-GGAs, and HSE06 is a screened hybrid. A quadrupole coupling, as NMR sees it, is C_Q = eQV_zz/h, where V_zz is the largest principal value in size of the electric field gradient at the nucleus, with the atoms at rest and no spin. η is that tensor's asymmetry, from 0 to 1, and near 1 the sign of C_Q means little. Q is 2.85783 for ²H, −25.58 for ¹⁷O, 772 for ¹¹⁵In, 107 for ⁷¹Ga and 122 for ⁶⁷Zn, in mb (Pyykkö, Mol. Phys. 116, 1328, 2018), the last good to 8%. The cores are frozen, so their polarisation is left out. Semicore r²SCAN frees the s and p shells under the metals' d shells, with their _sv_GW potentials at 520 eV. In, Ga and Zn count as bonded to O within 2.65, 2.35 and 2.5 Å, and to H within 2.45, 2.2 and 2.25, and H to O within 1.3.", "film's_making": "The film is modelled by 7 cubic, periodic and stoichiometric cells of 180 atoms, with no surface and no hydrogen of their own. A learned potential cooled each from a melt, at 30 K/ps from 1,900 to 700 K, at no pressure. Most compositions were cooled more slowly, but those like this one then tend to crystallise. 5 more of this film's cells were dropped for beginning to crystallise. r²SCAN relaxed the cells to zero pressure, though a cube keeps a shear stress of about 1 GPa, and aged them: it put a vacancy (neutral, and +2) or a proton at each O, or a hydride beside each metal atom, relaxed, undid that and relaxed again, and kept any form that was over 0.04 eV lower with no O–O or metal–metal bond. A wider search can still find lower ones. A sputtered or ALD film isn't made so, and its structure may differ.", "known_errors": "Against PySCF's r²SCAN with all electrons in 11 small molecules, the gradients at In, Ga and Zn were on average 10 to 12% too small with the usual potentials, and 2 to 4% with semicore ones, which free the next s and p shells. With either they were about 4% too small at O, and 3% too large at H. In four cells of amorphous InGaZnO₄, semicore potentials raised In's by 10%, Ga's by 9% and Zn's by 4%. No value here is corrected for that. In five defects' cells with the usual potentials, a cutoff of 600 eV or four k-points moved an element's in r²SCAN by under 1% on average. No larger cell was tried, and no second code has repeated a film.", "lab_check": "Against seven measured couplings of Zn, Ga and O in crystalline oxides and hydroxides, r²SCAN's median miss was 20%, which misses our bar of 15%, LAK's 20% and HSE06's 18%. r²SCAN's were 20 to 26% too small at three Ga, 43% at the one Zn, and up to 17% too large at three O. With semicore potentials, which we tried afterwards, its median miss was 18%. We found none at In or H, or in a film.", "series": "Quadrupole couplings: perfect cells of amorphous In₂O₃", "cell": {"name": "cell 2", "atoms": "In72 O108", "side_Å": 13.55, "film's_density_g/cm³": 6.77}, "¹¹⁵In": {"columns": "the atom (and its neighbours), its shortest and longest bonds in Å, C_Q in MHz in r²SCAN, LAK, HSE06 and semicore r²SCAN, and η in r²SCAN", "rows": ["0 (6 O) 2.13 2.29 -200 -199 -213 -225 0.39", "1 (5 O) 2.04 2.22 -187 -185 -198 -204 0.79", "2 (5 O) 2.09 2.22 222 220 233 251 0.29", "3 (6 O) 2.08 2.51 218 216 229 231 0.15", "4 (6 O) 2.11 2.36 -144 -144 -150 -159 0.57", "5 (6 O) 2.06 2.37 202 200 212 219 0.66", "6 (5 O) 2.08 2.23 -138 -135 -147 -151 0.62", "7 (5 O) 2.09 2.32 240 237 253 280 0.84", "8 (5 O) 2.10 2.20 195 193 205 221 0.91", "9 (6 O) 2.11 2.28 116 115 123 132 0.71", "10 (6 O) 2.07 2.40 161 159 168 175 0.99", "11 (5 O) 2.09 2.41 158 156 170 183 0.92", "12 (5 O) 2.06 2.24 181 178 189 200 0.28", "13 (5 O) 2.05 2.28 -145 -144 -154 -148 0.65", "14 (5 O) 2.04 2.42 119 119 123 101 0.14", "15 (5 O) 2.05 2.30 -119 -117 -127 -119 0.50", "16 (5 O) 2.04 2.25 -279 -277 -296 -297 0.51", "17 (6 O) 2.12 2.35 161 159 169 -183 0.97", "18 (5 O) 2.02 2.47 -388 -386 -412 -419 0.69", "19 (5 O) 2.02 2.27 160 159 168 157 0.19", "20 (5 O) 2.08 2.17 204 201 214 218 0.42", "21 (5 O) 2.12 2.23 142 140 150 154 0.97", "22 (5 O) 2.03 2.24 -172 -172 -181 -182 0.36", "23 (6 O) 2.08 2.28 193 193 201 206 0.42", "24 (5 O) 2.02 2.49 -263 -262 -278 -273 0.47", "25 (6 O) 2.10 2.27 -127 -128 -134 -161 0.92", "26 (5 O) 2.08 2.26 -122 -117 -131 -132 0.63", "27 (5 O) 2.04 2.18 265 262 278 302 0.40", "28 (5 O) 2.07 2.19 176 174 183 196 0.05", "29 (6 O) 2.07 2.28 175 174 185 185 0.41", "30 (4 O) 2.03 2.08 295 291 308 333 0.32", "31 (5 O) 2.07 2.32 -223 -221 -234 -234 0.68", "32 (5 O) 2.05 2.23 -140 -140 -148 -146 0.37", "33 (6 O) 2.03 2.36 176 175 184 189 0.65", "34 (7 O) 2.18 2.64 123 123 128 139 0.38", "35 (5 O) 2.05 2.34 -279 -277 -297 -301 0.43", "36 (6 O) 2.11 2.48 267 266 281 296 0.37", "37 (5 O) 2.08 2.23 -206 -204 -217 -220 0.81", "38 (5 O) 2.05 2.40 -220 -219 -235 -230 0.91", "39 (6 O) 2.08 2.27 204 200 215 226 0.69", "40 (6 O) 2.07 2.28 -111 -111 -118 -113 0.60", "41 (5 O) 2.04 2.21 -75 -74 -81 -92 0.65", "42 (5 O) 2.08 2.18 267 263 281 301 0.35", "43 (4 O) 2.02 2.15 192 190 202 194 0.76", "44 (5 O) 2.06 2.22 231 227 242 252 0.18", "45 (6 O) 2.10 2.36 -156 -156 -166 -171 0.49", "46 (6 O) 2.14 2.32 109 106 115 -130 0.91", "47 (5 O) 2.09 2.27 128 127 135 148 0.84", "48 (6 O) 2.07 2.37 122 122 126 130 0.14", "49 (5 O) 2.05 2.32 313 309 328 346 0.91", "50 (6 O) 2.11 2.33 -154 -154 -163 -161 0.19", "51 (6 O) 2.03 2.32 -260 -258 -273 -265 0.70", "52 (5 O) 2.08 2.27 170 168 180 183 0.49", "53 (6 O) 2.09 2.54 188 186 196 212 0.47", "54 (5 O) 2.03 2.29 268 265 282 294 0.47", "55 (5 O) 2.07 2.32 203 201 211 216 0.91", "56 (6 O) 2.10 2.35 -238 -236 -252 -259 0.29", "57 (6 O) 2.08 2.37 -231 -231 -244 -260 0.81", "58 (6 O) 2.08 2.46 173 171 183 185 0.74", "59 (5 O) 2.08 2.27 -169 -167 -179 -185 0.26", "60 (6 O) 2.06 2.40 -98 -97 -103 -105 0.29", "61 (5 O) 2.04 2.28 -201 -200 -212 -204 0.29", "62 (6 O) 2.14 2.30 -143 -141 -151 -144 0.78", "63 (5 O) 2.08 2.24 367 362 388 415 0.28", "64 (5 O) 2.04 2.55 300 298 317 309 0.54", "65 (5 O) 2.09 2.15 258 255 271 295 0.63", "66 (6 O) 2.06 2.45 -271 -270 -285 -276 0.55", "67 (5 O) 2.05 2.22 343 339 360 372 0.51", "68 (6 O) 2.09 2.52 323 319 339 353 0.24", "69 (6 O) 2.11 2.32 246 245 257 259 0.31", "70 (5 O) 2.03 2.45 -193 -192 -205 -205 0.49", "71 (5 O) 2.09 2.19 -147 -145 -154 163 0.96"], "mean_size_of_C_Q_MHz": {"all": {"r²SCAN": 199, "LAK": 197, "HSE06": 210, "semicore r²SCAN": 216}, "the 41 with 5 O": {"r²SCAN": 209, "LAK": 207, "HSE06": 221, "semicore r²SCAN": 227}, "the 28 with 6 O": {"r²SCAN": 184, "LAK": 183, "HSE06": 194, "semicore r²SCAN": 200}}}, "¹⁷O": {"columns": "the atom (and its neighbours), its shortest and longest bonds in Å, C_Q in MHz in r²SCAN, LAK, HSE06 and semicore r²SCAN, and η in r²SCAN", "rows": ["72 (In3) 2.02 2.05 5.52 5.23 5.77 5.49 0.31", "73 (In3) 2.04 2.14 5.60 5.16 5.89 5.58 0.25", "74 (In4) 2.10 2.22 -0.91 -0.76 -1.02 -0.89 0.56", "75 (In4) 2.05 2.35 -2.39 -2.20 -2.56 -2.36 0.56", "76 (In3) 2.08 2.14 5.53 5.13 5.82 5.52 0.05", "77 (In4) 2.03 2.31 2.00 1.90 2.09 1.98 0.70", "78 (In3) 2.07 2.14 4.70 4.25 5.03 4.68 0.39", "79 (In4) 2.09 2.46 -3.12 -2.88 -3.31 -3.09 0.86", "80 (In3) 2.11 2.14 5.02 4.64 5.24 5.00 0.24", "81 (In4) 2.12 2.32 -1.50 -1.37 -1.61 -1.49 0.53", "82 (In3) 2.03 2.18 6.03 5.61 6.31 6.01 0.46", "83 (In3) 2.02 2.42 4.96 4.50 5.30 4.96 0.40", "84 (In4) 2.07 2.25 3.07 2.94 3.16 3.04 0.60", "85 (In3) 2.04 2.24 -4.01 -3.65 -4.28 -3.99 0.65", "86 (In4) 2.09 2.32 -1.97 -1.90 -2.06 -1.97 0.71", "87 (In3) 2.06 2.08 5.04 4.55 5.37 5.02 0.66", "88 (In4) 2.10 2.23 2.33 2.20 2.48 2.30 0.62", "89 (In3) 2.08 2.21 5.67 5.21 6.00 5.68 0.45", "90 (In3) 2.04 2.09 5.32 4.83 5.66 5.31 0.46", "91 (In4) 2.07 2.36 2.88 2.66 3.05 2.85 0.81", "92 (In4) 2.06 2.45 1.33 1.25 1.41 1.32 0.56", "93 (In4) 2.11 2.37 1.83 1.62 1.97 1.81 0.84", "94 (In4) 2.13 2.20 -1.93 -1.83 -2.02 -1.90 0.65", "95 (In3) 2.05 2.12 5.19 4.76 5.51 5.15 0.59", "96 (In4) 2.10 2.27 1.56 1.47 1.63 1.54 0.85", "97 (In4) 2.13 2.30 2.30 2.22 2.37 2.30 0.73", "98 (In4) 2.10 2.26 -2.22 -2.08 -2.33 -2.21 0.38", "99 (In4) 2.08 2.37 -2.77 -2.58 -2.93 -2.75 0.53", "100 (In4) 2.07 2.31 -2.84 -2.59 -3.01 -2.83 0.82", "101 (In3) 2.10 2.19 4.02 3.70 4.28 4.01 0.62", "102 (In4) 2.16 2.30 -2.16 -2.01 -2.29 -2.15 0.54", "103 (In3) 2.09 2.15 4.57 4.24 4.86 4.55 0.27", "104 (In3) 2.10 2.14 4.99 4.62 5.27 4.97 0.18", "105 (In4) 2.13 2.37 1.09 1.03 1.14 1.11 0.67", "106 (In4) 2.06 2.26 -3.44 -3.22 -3.62 -3.41 0.44", "107 (In4) 2.11 2.36 3.91 3.61 4.15 3.90 0.75", "108 (In4) 2.10 2.23 -2.92 -2.74 -3.08 -2.89 0.62", "109 (In4) 2.14 2.27 -2.21 -2.11 -2.30 -2.20 0.63", "110 (In3) 2.03 2.07 4.73 4.23 5.07 4.72 0.84", "111 (In4) 2.14 2.51 3.10 2.98 3.20 3.10 0.37", "112 (In3) 2.02 2.06 5.49 5.07 5.76 5.47 0.16", "113 (In4) 2.13 2.21 -2.12 -2.01 -2.24 -2.10 0.92", "114 (In4) 2.10 2.38 -2.25 -2.15 -2.35 -2.24 0.97", "115 (In3) 2.03 2.10 6.00 5.56 6.28 5.98 0.27", "116 (In4) 2.11 2.24 2.49 2.28 2.71 2.49 0.40", "117 (In4) 2.04 2.48 3.73 3.46 3.99 3.72 0.60", "118 (In3) 2.02 2.17 4.23 -3.86 4.59 4.22 0.99", "119 (In3) 2.12 2.15 4.60 4.20 4.94 4.61 0.45", "120 (In4) 2.11 2.21 1.28 -1.26 1.32 1.28 0.96", "121 (In3) 2.10 2.26 5.60 5.09 5.96 5.60 0.55", "122 (In3) 2.07 2.09 3.96 3.57 4.28 3.95 0.23", "123 (In4) 2.15 2.26 -2.58 -2.41 -2.69 -2.56 0.40", "124 (In4) 2.15 2.34 2.70 2.55 2.85 2.69 0.71", "125 (In4) 2.17 2.49 1.51 1.37 1.64 1.53 0.54", "126 (In4) 2.15 2.41 -1.87 -1.82 -1.94 -1.85 0.60", "127 (In4) 2.13 2.28 -1.50 -1.51 -1.49 -1.49 0.69", "128 (In3) 2.03 2.07 6.15 5.71 6.45 6.14 0.15", "129 (In3) 2.04 2.15 5.14 4.60 5.51 5.14 0.31", "130 (In4) 2.06 2.45 2.95 2.74 3.15 2.94 0.64", "131 (In3) 2.05 2.15 -3.76 -3.51 -3.96 -3.73 0.85", "132 (In3) 2.09 2.13 4.63 4.30 4.92 4.63 0.45", "133 (In5) 2.10 2.64 1.78 1.69 1.85 1.77 0.82", "134 (In4) 2.09 2.32 -2.02 -1.79 -2.17 -2.02 0.32", "135 (In4) 2.19 2.40 2.47 2.28 2.65 2.48 0.31", "136 (In3) 2.05 2.09 5.28 4.75 5.60 5.26 0.54", "137 (In3) 2.07 2.16 3.86 3.46 4.19 3.86 0.60", "138 (In4) 2.10 2.24 -2.62 -2.47 -2.75 -2.59 0.31", "139 (In4) 2.10 2.29 2.07 1.94 2.19 2.06 0.90", "140 (In4) 2.05 2.24 -1.98 -1.86 -2.09 -1.96 0.48", "141 (In3) 2.04 2.11 -3.61 -3.31 -3.83 -3.60 0.90", "142 (In3) 2.08 2.19 5.98 5.38 6.31 5.95 0.43", "143 (In4) 2.08 2.21 2.94 2.73 3.16 2.93 0.36", "144 (In4) 2.17 2.23 2.64 2.46 2.75 2.64 0.46", "145 (In3) 2.14 2.27 -3.80 -3.48 -4.06 -3.78 0.90", "146 (In4) 2.05 2.28 -2.25 -2.10 -2.35 -2.22 0.03", "147 (In3) 2.03 2.11 3.62 3.26 3.88 3.61 0.62", "148 (In4) 2.06 2.18 1.51 1.48 1.51 1.50 0.84", "149 (In4) 2.12 2.22 -2.11 -1.99 -2.19 -2.09 0.34", "150 (In3) 2.09 2.15 3.77 3.51 4.01 3.75 0.79", "151 (In3) 2.05 2.11 4.96 4.53 5.29 4.95 0.59", "152 (In4) 2.12 2.47 3.00 2.85 3.16 2.98 0.61", "153 (In4) 2.13 2.22 1.21 1.06 1.33 1.21 0.87", "154 (In3) 2.07 2.13 4.73 4.36 4.99 4.72 0.20", "155 (In4) 2.18 2.35 2.71 2.47 2.91 2.71 0.90", "156 (In4) 2.11 2.21 2.01 1.92 2.10 2.01 0.74", "157 (In4) 2.08 2.54 -2.62 -2.50 -2.74 -2.59 0.71", "158 (In3) 2.08 2.29 4.46 4.24 4.69 4.45 0.97", "159 (In3) 2.05 2.19 3.05 2.79 3.24 3.05 0.84", "160 (In3) 2.08 2.18 2.96 2.71 3.11 2.94 0.28", "161 (In4) 2.06 2.22 -2.57 -2.36 -2.74 -2.56 0.25", "162 (In4) 2.14 2.32 -1.55 -1.52 1.69 -1.54 0.99", "163 (In4) 2.11 2.28 1.87 1.82 1.96 1.86 0.74", "164 (In4) 2.08 2.36 2.50 2.31 2.66 2.49 0.63", "165 (In3) 2.04 2.06 5.42 4.86 5.77 5.41 0.35", "166 (In4) 2.15 2.37 -1.34 -1.22 -1.47 -1.33 0.27", "167 (In3) 2.05 2.09 5.90 5.43 6.19 5.88 0.56", "168 (In4) 2.08 2.52 -3.53 -3.31 -3.78 -3.52 0.34", "169 (In4) 2.06 2.40 -2.25 -2.05 -2.41 -2.22 0.52", "170 (In3) 2.07 2.13 5.75 5.30 6.06 5.72 0.25", "171 (In3) 2.05 2.08 4.83 4.39 5.15 4.82 0.48", "172 (In3) 2.12 2.21 -3.01 -2.78 -3.22 -2.99 0.79", "173 (In4) 2.11 2.23 -2.33 -2.20 -2.46 -2.31 0.37", "174 (In4) 2.16 2.28 -2.84 -2.70 -2.97 -2.84 0.69", "175 (In3) 2.10 2.13 5.25 4.89 5.51 5.23 0.89", "176 (In4) 2.11 2.30 -2.04 -1.92 -2.18 -2.03 0.18", "177 (In3) 2.11 2.19 4.17 3.78 4.51 4.17 0.22", "178 (In4) 2.18 2.28 1.00 0.96 1.03 0.99 0.76", "179 (In4) 2.15 2.55 2.70 2.54 2.85 2.68 0.49"], "mean_size_of_C_Q_MHz": {"all": {"r²SCAN": 3.32, "LAK": 3.07, "HSE06": 3.51, "semicore r²SCAN": 3.3}, "the 45 with 3 metals": {"r²SCAN": 4.77, "LAK": 4.38, "HSE06": 5.06, "semicore r²SCAN": 4.76}, "the 62 with 4 metals": {"r²SCAN": 2.28, "LAK": 2.14, "HSE06": 2.41, "semicore r²SCAN": 2.27}}}, "run_times": ["r²SCAN ground state, with core levels and field gradients, in VASP (180 atoms): 587 s on 16 vCPUs (AMD EPYC).", "LAK ground state, with core levels and field gradients, in VASP (180 atoms): 774 s on 16 vCPUs (Intel Xeon).", "HSE06 ground state, with core levels and field gradients, in VASP (180 atoms): 3,316 s on 16 vCPUs (AMD EPYC).", "semicore r²SCAN ground state, with core levels and field gradients, in VASP (180 atoms): 2,034 s on 16 vCPUs (AMD EPYC)."]}